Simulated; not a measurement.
{"formula": "Sc2MgZr3", "space_group": "Cmcm", "property": "Bader charges", "method": {"name": "r²SCAN, with Bader's analysis of the density", "program": "our DFT code", "known_error": "In our tests on over 100 crystals, our DFT code's and VASP's mean charges of an element differed by 0.01 e in the median, and by about 0.3 e at most, in perchlorates, where our DFT code's match a calculation with all the electrons."}, "notes": ["Sites are numbered by element in the order of the structure's list, and are given only where an element's atoms differ by 0.05 e or more.", "A Bader charge is not an oxidation state: in a salt it's usually smaller, and in an alloy it also counts how the atoms share the space.", "Our own script averages the atoms' charges, and gives any maximum of the density on a bond between two like atoms of a non-metal or metalloid to those atoms.", "Electrons between the atoms, as in an electride, count as an atom's unless the density has a maximum there.", "The remaining notes are on the crystal's structure and ground state.", "r²SCAN can give a metal moments that are too large, or that the real one lacks, and can choose the wrong order."], "values": {"mean_charges_e": {"Sc": 0.95, "Mg": 0.77, "Zr": -0.89}, "charges_of_unlike_sites_e": {"Sc1": 0.84, "Sc2": 1.06, "Zr1": -0.82, "Zr2": -0.92}, "mean_basin_volumes_Å3": {"Sc": 16.4, "Mg": 12.9, "Zr": 32.0}}, "structure": {"cell": {"a": 4.582, "b": 13.498, "c": 9.171}, "sites": [["Sc", "4a", 0, 0, 0], ["Sc", "4c", 0, 0.1673, 0.25], ["Mg", "4c", 0, 0.5004, 0.25], ["Zr", "4c", 0, 0.8295, 0.25], ["Zr", "8f", 0, 0.3274, 0.0053]], "relaxed_in": "r²SCAN", "starting_structure": "a calculated one from the Alexandria database"}, "ground_state": {"method": "r²SCAN", "program": "our DFT code", "energy_above_hull_meV_per_atom": 68, "magnetic_order": "ferromagnetic"}, "run_times": {"this_property": ["Our DFT code, r²SCAN single point with Bader charges (12 atoms, 400 k-points, spin-polarised): 62 s on 16 vCPUs (AMD EPYC)."]}}